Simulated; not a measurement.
{"formula": "Ba3In", "space_group": "P6_3/mmc", "property": "optical response and colour of a metal", "method": {"name": "r²SCAN", "program": "dft", "known_error": "In our tests on 21 metals, its reflectance near 633 nm missed the measured one by 4 percentage points in the median, but by 19 to 28 in copper, TiN and AuAl₂, and in an earlier test by 38 in VN."}, "notes": ["The spectrum is that of independent particles, without local fields or spin–orbit coupling. The free electrons' damping isn't calculated, but taken as 0.1 eV. The transitions between bands are smeared by 0.1 eV, and their lifetimes, which would smooth peaks and dips, are left out.", "A reflectance is a flat surface's at normal incidence, and the colour is that of its mirror reflection in daylight. They and ε are means over polarisations. The film is free-standing and has that mean ε, and the sunlight is AM1.5G. The sphere is far smaller than the wavelength, and a value for a range is a mean over photon energy. The dip is the lowest clear local minimum from 390 to 750 nm, and its place is only rough.", "These are the figures of the magnetic order that is given, and can change much with that order. The plasma energy and colour can be far off if the moments are false.", "The lowest plasmon is taken as the first energy at which ε₁ rises through zero with an ε₂ under 2, or under 5 if that zero is sharp. The strongest peak of energy loss can lie far higher. Over 8 eV ε₁ often grazes zero, so the plasmon can be many eV wide, and another zero could have counted. Its energy hasn't been tested against measurement."], "caution": "The crystal's structure or ground state is in some doubt; see the notes after the results.", "structure": {"cell": {"a": 8.233, "c": 6.114}, "sites": [["Ba", "6h", 0.8198, 0.6396, 0.25], ["In", "2c", "1/3", "2/3", 0.25]], "relaxed_in": "r²SCAN", "starting_structure": "a guess, made by putting other elements into another crystal's structure, and relaxing or resizing it with learned potentials"}, "values": {"unscreened_plasma_energy_of_free_electrons_eV": 1.82, "least_unscreened_plasma_energy_over_polarisations_eV": 1.44, "polarisation_of_plasmon_and_onset": "along c", "lowest_plasmon_eV": 8.16, "interband_onset_eV": null, "reflectance_percent": {"450 nm": 46, "550 nm": 45, "633 nm": 48, "650 nm": 50}, "permittivity_at_633_nm": {"ε1": -1.8, "ε2": 11}, "dip_in_reflectance": {"wavelength_nm": 480, "reflectance_percent": 42}, "interband_ε2": {"0.5 eV": 36, "0.75 eV": 43, "1 eV": 28, "1.25 eV": 21, "1.5 eV": 20, "2 eV": 11, "3 eV": 9.5, "5 eV": 2.9}, "plasmonic_quality_−ε1/ε2_at_633_nm": 0.17, "colour_CIELAB": {"L*": 73, "a*": 2, "b*": 0, "C*": 2}, "sunlight_absorbed_by_an_opaque_piece_percent": 48, "daylight_through_a_10_nm_film_percent": 38, "width_of_hyperbolic_range_eV": 0.0, "absorption_of_a_small_sphere_in_water_um2_per_um3": {"400 to 700 nm": 24, "700 to 1350 nm": 7.1}, "mean_interband_ε2_from_800_to_2500_nm": 30}, "ground_state": {"method": "r²SCAN", "program": "dft", "energy_above_hull_meV_per_atom": 58, "magnetic_order": "ferromagnetic", "kind_of_order_is_decided_in_this_method": false}, "notes_on_the_results": {"notes": ["The free electrons' plasma energy is 1.82 eV (1.4 across c and 2.4 along c). The plasmon is given for light polarised along c, where the crystal conducts best. That polarisation's ε₁ first rises through zero at 0.37 eV, but with an ε₂ of 39 that is too damped to count as a plasmon. The lowest zero that is sharp, or has little loss, is the plasmon at 8.16 eV.", "Up to 8 eV, the mean ε₂ of the transitions between bands has a local peak of 50 at 0.6 eV. For light polarised along c, the ε₂ of the transitions between bands is already over 1 at 0.3 eV, the lowest energy that is looked at, so no onset is given. A clear window, in which it stays under 1 just above the plasmon, is looked for only where the plasmon lies under 5 eV.", "At 633 nm, depending on the polarisation, it reflects 48% across c and 46% along c, a contrast of 2 points.", "The absorption of a small sphere of it in water has no strong, clear peak between 0.5 and 5 eV, but rises to 176 μm² per μm³ by 5 eV. The sphere's plasmon needs ε₁ near −3.5 and a small ε₂.", "From 1.03 eV to 1.51 eV, ε₁ is negative for one polarisation and positive for another, and that is the widest of several such stretches. But to count as hyperbolic it has to be larger in size than ε₂ in both, and no such range is 0.05 eV wide. Within that stretch it comes nearest at 1.36 eV, where ε is 1.9 + 19i across c and −5.2 + 23i along c.", "The remaining notes are on the crystal's structure and ground state.", "The crystal lies 58 meV per atom above another structure of this formula, one from OQMD in space group P6_3/m.", "The magnetic order is undecided, since a rougher run with opposed spins, which are slight within the atomic spheres, ended near or below parallel spins and wasn't followed up. DFT often gives a metal weak moments that the real one lacks, so this one's may not be real."]}, "run_times": {"this_property": ["r²SCAN single point with independent-particle optics (8 atoms, 288 k-points, 167 bands, k·p interpolation between the k-points, spin-polarised): 3.6 min on 4 vCPUs (Intel Xeon)."]}}